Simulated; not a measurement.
{"formula": "Y5IrTe4", "space_group": "I4/mmm", "property": "Mössbauer parameters", "of": {"nucleus": "193Ir"}, "method": {"name": "r²SCAN+rVV10", "program": "dft", "known_error": "These runs use's own PAW data, which differ from the ground state's."}, "notes": ["Spin–orbit coupling is left out, which can move the gradients at and beside Ir and Te. In our tests it moved some heavy elements' by next to nothing, and Bi's in Bi₂Se₃ by over half."], "values": {"sites": {"Ir": {"isomer_shift_mm_per_s": 3.14, "quadrupole_splitting_mm_per_s": 10.1, "Vzz_1e21_V_per_m2": 65.5, "asymmetry": 0, "Vzz_axis": "along c (towards a neighbouring Y)"}}}, "structure": {"cell": {"a": 4.244, "c": 31.032}, "sites": [["Y", "2a", 0, 0, 0], ["Y", "4e", 0, 0, 0.2101], ["Y", "4e", 0, 0, 0.4175], ["Ir", "2b", 0, 0, 0.5], ["Te", "4e", 0, 0, 0.1048], ["Te", "4e", 0, 0, 0.3094]], "relaxed_in": "r²SCAN+rVV10", "starting_structure": "a calculated one from the Alexandria database"}, "ground_state": {"method": "r²SCAN+rVV10", "program": "dft", "energy_above_hull_meV_per_atom": 94, "magnetic_order": "none"}, "notes_on_the_results": {"notes": ["The parameters are for atoms at rest. Velocities are for the γ ray of 73 keV. The splitting has the sign of eQVzz, for the ground level's tabulated quadrupole moment Q of +751 mb (Stone, IAEA, INDC(NDS)-0833, 2021).", "By Löwdin's projections in the DFT code, Ir's d orbitals hold 8.19 electrons, and dxy + dx²−y² − (dxz + dyz)/2 − dz² is +0.20, with z along the axis of Vzz. These counts move charge from anions to cations, so they compare only between sites with like neighbours, and to about 0.03 electron. A positive imbalance makes Vzz more positive, but uneven p orbitals, which aren't counted, often outweigh it.", "The isomer shift is against Ir metal, from the density at the nucleus by a straight line that is fitted to the measured shifts of 7 sites. So few sites make the known error itself unsure, and five of them are complex ions, which we calculated in salts of our own choice."]}, "run_times": {"this_property": ["r²SCAN+rVV10 single point with electric field gradients (10 atoms, 1,600 k-points): 84 s on 4 vCPUs (Intel Xeon).", "r²SCAN+rVV10 single point with electric field gradients on a coarser k-mesh as a check (10 atoms, 675 k-points): 74 s on 4 vCPUs (Intel Xeon).", "r²SCAN+rVV10 single point (10 atoms, 324 k-points): 39 s on 4 vCPUs (AMD EPYC).", "Together these used 13 vCPU-minutes."]}}